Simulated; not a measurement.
{"title": "A matched pair for the selective deposition of Mo: Mo(C₆H₆)₂, with BuSH as the inhibitor, on W(110) and on Si₃N₄", "precursor": "Mo(C₆H₆)₂ [bis(benzene)molybdenum]", "inhibitor": "BuSH [butanethiol]", "co-reactant": "H₂ [hydrogen]", "series": ["Selective deposition: each precursor, after BuSH [butanethiol], on two surfaces. The first is bare W(110), and the second is amorphous Si₃N₄ with 4.3 NH₂ and 4.3 NH per nm²", "Selective deposition: Mo(C₆H₆)₂ [bis(benzene)molybdenum], after each inhibitor, on two surfaces. The first is bare W(110), and the second is amorphous Si₃N₄ with 4.3 NH₂ and 4.3 NH per nm²"], "method": "Plane-wave PAW DFT, on periodic slabs. Learned potentials quenched any glass and proposed the poses and paths, and r²SCAN+rVV10 refined the lowest, so it gives the structures, bond lengths and charges. The other functionals' energies are single points on those structures, with hybrids only where the slab has a gap. A lower pose or path may exist, and only a few sorts of first reaction were searched. On a layer those were up to three sorts at what is left of the surface, and one attack on the inhibitor.", "known_errors": "Such calculations failed our test of whether they predict a measured selectivity. A kinetic rule, which we fixed beforehand, turned their energies into a call of growth on one surface, on the other, or with no selectivity. It was right for 22 of 50 published cases (44%), where always saying “no selectivity” is right for 25. Of the 25 selective cases it got 6 and had 3 backwards, and it called 9 of the other 25 selective. Where all the functionals agreed it was right for 19 of 38. On 24 further cases it got 11, as does that same guess. This tests the slabs, the energies and that rule together, and says nothing of any one energy's accuracy. The simpler comparisons of rates that are given here weren't tested themselves, and neither they nor the methods' agreement should be read as a forecast of whether or where a film grows. Each surface is one small, ideal patch, which is taken to stay as it is. A rate is that of the most reactive site that was found, however scarce, so a face with few such sites can seem as reactive as one with many. Steps, grain boundaries, dirt, later reactions, the precursor's decomposition in the gas and the growth of nuclei are left out, so a ratio of first steps' rates isn't a film's selectivity. This method's transition states missed our check against measurements: r²SCAN+rVV10 put 18 of 19, mostly of small molecules on silicon and metals, lower against the gas than experiments do, and was off by 0.38 eV on average (76% of their mean size, or 3.7 decades in a rate at 250 °C), and rev-vdW-DF2 by 0.30 eV (59%). A second check judged r²SCAN+rVV10's mean errors by pass marks that we fixed beforehand. Its measurements are mostly of small molecules, and its desorptions mostly of weakly bound ones, near 200 K. The 55 free-energy barriers to desorption from metals were 22% off, mostly too high, which passes, but is no better than guessing one value for all (rev-vdW-DF2 was 30% off, mostly too low, and misses). Without Au and Ag r²SCAN+rVV10's error is 32%, which would miss. The 31 on bare oxides and graphite were 18% off, which passes (rev-vdW-DF2 was 29% off, and misses). The 20 prefactors of desorption were 1.5 decades off, mostly too high, which only just passes, but is no better than guessing one value for all. The 16 free-energy barriers to a first reaction on metals were 26% off, mostly too low, which misses (rev-vdW-DF2 was 26% off, mostly too low, and misses). The 14 free-energy barriers to a layer's decomposition on metals were 51% off, mostly too high, which misses, and is no better than guessing one value for all (rev-vdW-DF2 was 50% off, and misses). The worst was four times too high, in a perfect layer that left its fragments no free site, and 3 more layers gave no value. The 10 chances that a precursor reacts at a collision were 4.2 decades off, too high in 8, which misses, and is no better than guessing one value for all (rev-vdW-DF2 was 4.0 decades off, too high in 8, and misses). About half of those references are our estimates from the dose that saturates a face, whereas the calculation is for its best site. The 12 chances that H₂ or CH₄ reacts at a collision with a metal were 1.6 decades off, too high in 12, which passes (rev-vdW-DF2 was 1.0 decades off, too high in 10, and passes). The 43 full layers' densities were 27% off, which misses. On metals the outcome was right for 42 of 43 molecules that react on heating, and 18 of 27 that leave whole, which misses. Another 5 of its slowest cases hadn't ended. No rate was checked for a precursor of Mo, Ru or Hf, on a native oxide, or for any precursor on a layer. The Si₃N₄ slab isn't in its lowest form. The values here count from the slab as it was prepared, unless they say otherwise.", "definitions": "Energies are electronic ones, in eV, with no zero-point term. A binding energy, a top and a reaction energy count from the surface and the molecule apart, and are negative where they lie lower. A reaction's top is its highest saddle, or what stands in for one, and its products may lie higher still. Its barrier is that top above the whole molecule's bound state, as it's given. No barrier was searched between that state and the gas or a path's start, so the desorption barrier is taken as the binding's size. A reaction's values are those of the site where its path was followed, and its product may lie lower at another. A table of the fastest reaction's rates takes each method's own fastest at each temperature. But on a layer each reaction's way in from the gas was followed too, and gives the top where it's the harder step. A layer's loss counts from the intact layer, with any co-reactant apart. It's that of one of the better-held molecules, so a weaker one may go sooner, and the last ones later. A method that has no value for it is given r²SCAN+rVV10's in the fates. Those and the uptakes are a freshly dosed layer's, before any co-reactant. A star marks what is bound to the surface, and ·H a molecule or ligand that has taken up a hydrogen.", "rates": {"about": "Rates are by transition-state theory, from each named method's energies on r²SCAN+rVV10's structures, with a value for each temperature. The spread is the range of the methods' logarithms. rev-vdW-DF2 and optB88-vdW are close kin, so their agreement shows little. Gases are ideal, with their translation, rigid rotation, symmetry number and spin. Calculated vibrations are r²SCAN+rVV10's harmonic ones, of the whole molecule and of the surface's light atoms that it engages. A small imaginary one counts as real, and any under 50 cm⁻¹ is raised to that. Estimated vibrations come from a rule of ours, which turns a gas's rigid motions into soft vibrations and is fitted to calculated ones, so their prefactors are only typical ones. On 919 calculated states, most of them outside that fit, it misses the free energy's thermal part by 12% on average (about 13-fold in a rate at 280 °C), and by far more with bulky ligands, so it's shifted to match a like calculated state where there is one. For a bulky precursor that is bonded or reacting on an insulator's layer, that shift instead comes from fits of ours to how tightly its structure is held, made on about 4,000 calculated states. With each face left out in turn, they miss those states' thermal part by 5% on average (about threefold in a rate at 250 °C). They're less sure in the most crowded states, and at a top that is no saddle. On a conductor's layer the same fits are used, and are less sure, since they were made on insulators. They're corrected there by half of their mean miss on the clean face, for that precursor or else for others. Every site is taken to cover 0.2 nm², to match the calculated one, to ignore its neighbours and to trap each molecule that strikes it while it's empty. Desorption follows from that by detailed balance. “At once” marks a constant over kT/h, about 10¹³ s⁻¹, where this theory fails and no spread is given. A reaction's rate is how fast an unreacted site is converted for good, if that were its only reaction. A product can fall back until its by-product leaves, or until a further step uses it up, which is assumed to take a second. Only the time that a site spends unreacted is counted, so a rate can exceed that step's. A reaction with no barrier, whose product lies below the bound molecule, is taken straight from the gas, with no wait as that molecule, so its rate is an upper limit. A layer's group that leaves as a molecule counts as lost only once it's in the gas. An H atom that splits off an arriving molecule on a metal is assumed not to return. The rate includes the wait for a molecule, so it can't exceed the collisions, and methods that all reach that limit may still differ on the barrier. Tunnelling, other conformers and a weakly bound molecule's free gliding are left out, so the spread isn't the whole error. These are single steps on an ideal face, and not rates of growth.", "celsius": [150, 250, 350], "pressures_Pa": {"precursor": 10, "inhibitor": 100, "co-reactant": 100}}, "surfaces": {"W(110)": {"is": "bare W(110)", "work_function_eV": {"r²SCAN+rVV10": 4.99}}, "Si₃N₄": {"is": "amorphous Si₃N₄ with 4.3 NH₂ and 4.3 NH per nm²", "note": "This is one patch of 1.2 nm² of one glass, whose sites differ from each other and from other patches'. Its top has tetrahedra that share an edge, which may be unusually reactive.", "slab's_band_edges_from_the_vacuum_eV": {"r²SCAN+rVV10": {"highest_filled": -4.53, "lowest_empty": -0.76}, "HSE06-D3(BJ)": {"highest_filled": -5.15, "lowest_empty": -0.75}}}}, "precursor_on_the_clean_surfaces": {"W(110)": {"doubts": ["Some of these results are doubtful; see the notes after them."], "whole_molecule": {"held_by": "4 bonds between its Mo and the face's W and 14 bonds between its C and the face's W", "shortest_distances_Å": {"its Mo to the face's W": 2.55, "its C to the face's W": 2.08}, "its_most_stretched_bond": "Mo–C, by 82%", "bader_charge_of_the_bound_molecule_e": -2.24, "binding_energy_eV": {"r²SCAN+rVV10": -5.24, "rev-vdW-DF2": -4.55, "optB88-vdW": -4.1, "spread": "1.14 eV (22%)"}, "vibrations": "calculated", "desorption": {"log10_prefactor_per_second_at_250_C": 19.2, "log10_rate_constant_per_second": {"r²SCAN+rVV10": [-45.0, -32.7, -24.4], "rev-vdW-DF2": [-36.8, -26.0, -18.8], "optB88-vdW": [-31.5, -21.8, -15.2], "spread": [13.5, 10.9, 9.2]}}}, "fastest_reaction_by_r²SCAN+rVV10_at_250_C": {"equation": "Mo(C₆H₆)₂ → C₁₂H₁₁Mo* + H*, by C–H scission", "doubts": ["Its top is the highest structure on the lowest way through all that DFT's search calculated, and may be no true saddle.", "Some of these results are doubtful; see the notes after them."], "sort": "scission of one of its C–H bonds", "lengths_at_its_top_Å": {"C–H, parting": 1.74}, "bader_charge_of_the_gas's_atoms_at_its_end_e": -2.88, "reaction_energy_eV": {"r²SCAN+rVV10": -5.41, "rev-vdW-DF2": -4.67, "optB88-vdW": -4.19, "spread": "1.22 eV (23%)"}, "vibrations": "calculated", "log10_prefactor_per_second_at_250_C": 13.7, "notes_on_the_results": {"doubts": ["An approximate top stands in for its transition state, so its rate is rough. By r²SCAN+rVV10 at 250 °C its H could return within a second, so its rate holds only if that H is carried off.", "On its path the molecule comes near its periodic image, so the values include that contact."]}}, "other_reactions": [{"equation": "Mo(C₆H₆)₂ → Mo(C₆H₆)* + C₆H₆*", "doubts": ["Some of these results are doubtful; see the notes after them."], "r²SCAN+rVV10": {"reaction_energy_eV": -5.5}, "notes_on_the_results": {"doubts": ["One of its bonds parts where no saddle was located, so its saddle is that of another stage.", "On its path the molecule comes near its periodic image, so the values include that contact."]}}], "notes_on_the_results": {"doubts": ["The bound molecule comes within 2.2 Å of its periodic image, so its energy includes that contact.", "The bound molecule has a bond far longer than in the gas (Mo–C, by 82%), so it's only loosely called whole. Its binding, and the barriers that count from it, are those of a molecule that has already opened or partly come apart."]}}, "Si₃N₄": {"cell": "1.16 nm², 105 atoms before the gas, 1×1 k-points and 510 eV", "whole_molecule": {"held_by": "no bond or hydrogen bond, going by distances", "shortest_distances_Å": {"its Mo to the face's H": 2.92}, "bader_charge_of_the_bound_molecule_e": 0.01, "binding_energy_eV": {"r²SCAN+rVV10": -0.83, "rev-vdW-DF2": -0.71, "optB88-vdW": -0.92, "HSE06-D3(BJ)": -0.93, "ωB97M-V": -0.94, "spread": "0.23 eV (28%)"}, "vibrations": "calculated", "desorption": {"log10_prefactor_per_second_at_250_C": 16.7, "log10_rate_constant_per_second": {"r²SCAN+rVV10": [8.2, 9.9, 10.9], "rev-vdW-DF2": [9.6, 11.0, 11.9], "optB88-vdW": [7.1, 8.9, 10.2], "HSE06-D3(BJ)": [7.0, 8.8, 10.1], "ωB97M-V": [6.9, 8.8, 10.1], "spread": [2.7, 2.2, 1.8]}}}, "fastest_reaction_by_r²SCAN+rVV10_at_250_C": {"equation": "Mo(C₆H₆)₂ → Mo(C₆H₆)* + C₆H₆", "doubts": ["Some of these results are doubtful; see the notes after them."], "sort": "loss of its C₆H₆ to the gas", "lengths_at_its_top_Å": {"Mo–C, parting": 4.66, "Mo–N, forming": 2.37}, "reaction_energy_with_the_by_product_in_the_gas_eV": {"r²SCAN+rVV10": 0.9, "rev-vdW-DF2": 0.91, "optB88-vdW": 0.74, "HSE06-D3(BJ)": 0.77, "spread": "0.17 eV (19%)"}, "desorption_barrier_of_the_by_product_eV": {"r²SCAN+rVV10": 0.53, "rev-vdW-DF2": 0.45, "optB88-vdW": 0.62, "HSE06-D3(BJ)": 0.59, "spread": "0.17 eV (32%)"}, "vibrations": "calculated", "log10_prefactor_per_second_at_250_C": 12.5, "notes_on_the_results": {"doubts": ["Its saddle is very loose, or another motion's."]}}, "other_reactions": [{"equation": "N–H* + Mo(C₆H₆)₂ → N–Mo(C₆H₆)(C₆H₆·H)*", "doubts": ["Its top is the highest structure on the lowest way through all that DFT's search calculated, and may be no true saddle."], "r²SCAN+rVV10": {"reaction_energy_eV": 0.22}, "notes_on_the_results": {"doubts": ["At 250 °C its product mostly falls back."]}}]}}, "inhibitor_on_the_clean_surfaces": {"W(110)": {"whole_molecule": {"held_by": "2 bonds between its S and the face's W", "shortest_distances_Å": {"its S to the face's W": 2.42}, "bader_charge_of_the_bound_molecule_e": -0.22, "binding_energy_eV": {"r²SCAN+rVV10": -2.16, "rev-vdW-DF2": -1.87, "optB88-vdW": -1.83, "spread": "0.33 eV (15%)"}, "vibrations": "calculated", "desorption": {"log10_prefactor_per_second_at_250_C": 18.3, "log10_rate_constant_per_second": {"r²SCAN+rVV10": [-6.5, -1.8, 1.4], "rev-vdW-DF2": [-3.0, 1.1, 3.8], "optB88-vdW": [-2.5, 1.5, 4.2], "spread": [4.0, 3.3, 2.8]}}}, "fastest_reaction_by_r²SCAN+rVV10_at_250_C": {"equation": "BuSH → SBu* + H*, by S–H scission", "doubts": ["Some of these results are doubtful; see the notes after them."], "sort": "scission of its S–H bond", "bader_charge_of_the_gas's_atoms_at_its_end_e": -1.09, "vibrations": "calculated", "notes_on_the_results": {"doubts": ["No barrier was found on the path to its product, so its rate is an upper limit."]}}, "other_reactions": [{"equation": "BuSH → C₄H₉* + S* + H*, in which further bonds part too", "doubts": ["Some of these results are doubtful; see the notes after them."], "notes_on_the_results": {"doubts": ["Bonds other than its own changed too, and the energies include that.", "A path with a saddle 0.62 eV lower was passed over, for its poorer product or its other stages.", "Its reaction energy is that of a lower form of the product, to which no way was calculated."]}}]}, "Si₃N₄": {"cell": "1.16 nm², 105 atoms before the gas, 1×1 k-points and 510 eV", "whole_molecule": {"held_by": "1 hydrogen bond between its H and the face's N and 1 hydrogen bond between its S and the face's H", "shortest_distances_Å": {"its H to the face's N": 2.03, "its S to the face's H": 2.5}, "bader_charge_of_the_bound_molecule_e": -0.04, "binding_energy_eV": {"r²SCAN+rVV10": -0.77, "rev-vdW-DF2": -0.71, "optB88-vdW": -0.87, "HSE06-D3(BJ)": -0.88, "ωB97M-V": -0.77, "spread": "0.17 eV (22%)"}, "vibrations": "calculated", "desorption": {"log10_prefactor_per_second_at_250_C": 17.4, "log10_rate_constant_per_second": {"r²SCAN+rVV10": [9.4, 10.9, 11.9], "rev-vdW-DF2": [10.1, 11.5, 12.4], "optB88-vdW": [8.2, 9.9, 11.1], "HSE06-D3(BJ)": [8.0, 9.8, 11.0], "ωB97M-V": [9.4, 10.9, 11.9], "spread": [2.1, 1.7, 1.4]}}}, "fastest_reaction_by_r²SCAN+rVV10_at_250_C": {"equation": "NH₂* + BuSH → SBu* + NH₃", "sort": "condensation of its S–H with the face's N–H group", "lengths_at_its_top_Å": {"S–H, parting": 2.42, "H–N, forming": 1.02, "Si–S, forming": 2.84}, "reaction_energy_with_the_by_product_in_the_gas_eV": {"r²SCAN+rVV10": -0.19, "rev-vdW-DF2": -0.22, "optB88-vdW": -0.29, "HSE06-D3(BJ)": -0.34, "ωB97M-V": -0.2, "spread": "0.15 eV (79%)"}, "the_same_with_the_product_settled_to_a_lower_form_which_the_rates_do_not_use_eV": {"r²SCAN+rVV10": -0.32, "rev-vdW-DF2": -0.33, "optB88-vdW": -0.42, "HSE06-D3(BJ)": -0.46, "ωB97M-V": -0.36, "spread": "0.14 eV (44%)"}, "desorption_barrier_of_the_by_product_eV": {"r²SCAN+rVV10": 0.54, "rev-vdW-DF2": 0.51, "HSE06-D3(BJ)": 0.56, "ωB97M-V": 0.55}, "vibrations": "calculated", "log10_prefactor_per_second_at_250_C": 11.6}, "other_reactions": [{"equation": "BuSH → SBu* + H*, by S–H scission, opening one of the face's Si–N bonds", "notes_on_the_results": {"doubts": ["At 250 °C its product mostly falls back."]}}]}}, "inhibitor_layers": {"W(110)": {"form": "a layer of C₄H₉S from BuSH, held by S–W bonds (BuSH → C₄H₉S* + ½ H₂)", "molecules_in_the_cell": 9, "molecules_per_nm2": 6.1, "height_Å": 8.1, "bonds_to_the_face": {"S–W": {"for_each_molecule": 2.9, "mean_Å": 2.48}}, "share_of_the_face_hidden_from_above": 0.99, "widest_opening_from_above_Å": 0.4, "widest_opening_with_one_missing_Å": 3.0, "energy_of_adding_the_first_eV": {"r²SCAN+rVV10": -2.84, "rev-vdW-DF2": -2.58, "optB88-vdW": -2.56, "spread": "0.28 eV (10%)"}, "loss_by_heat": {"equation": "C₄H₉S* → C₄H₉* + S*", "doubts": ["Some of these results are doubtful; see the notes after them."], "vibrations": "calculated and estimated", "notes_on_the_results": {"doubts": ["By r²SCAN+rVV10 at 250 °C its product mostly falls back, so its rate of crossing is an upper limit on its decomposing by this path.", "In C₄H₉S* → C₄H₉* + S* nothing was followed to the gas. Its products were reached by no joined path, and may still lie far above their lowest places. So the molecule may decompose nearly as fast as it crosses that top.", "Its reaction energy is that of a lower form of the product, to which no way was calculated.", "The layer is crowded, in that its weakest molecule gains 0.6 eV less than a lone one in r²SCAN+rVV10. Any one molecule's loss can relieve that, so a fast loss may only thin the layer."]}}, "loss_by_H₂": {"equation": "C₄H₉S* + H₂ → BuSH + H*", "doubts": ["Some of these results are doubtful; see the notes after them."], "note": "In r²SCAN+rVV10 its top is crossed far faster than this, and the rate is set by the escape of what leaves.", "reaction_energy_with_the_by_product_in_the_gas_eV": {"rev-vdW-DF2": 2.11, "optB88-vdW": 2.34}, "vibrations": "calculated", "notes_on_the_results": {"doubts": ["Its path passes through a minimum at -1.21 eV in r²SCAN+rVV10, and its rate includes the wait there, with another state's vibrations standing in for that minimum's.", "Another proposed path, which might be lower, came to nothing in DFT.", "A stretch of its way has no located saddle, and a higher one may lie there.", "This is of H₂'s binding. No bound state of the whole molecule was found.", "The layer is crowded, in that its weakest molecule gains 0.6 eV less than a lone one in r²SCAN+rVV10. Any one molecule's loss can relieve that, so a fast loss may only thin the layer."]}}}, "Si₃N₄": {"height_Å": 4.0, "bonds_to_the_face": {"S–Si": {"for_each_molecule": 1.0, "mean_Å": 2.16}}, "share_of_the_face_hidden_from_above": 0.75, "widest_opening_with_one_missing_Å": 5.9, "face's_protons_left_in_the_cell": {"N–H": 9}, "energy_of_adding_the_first_eV": {"r²SCAN+rVV10": -0.42, "rev-vdW-DF2": -0.42, "optB88-vdW": -0.54, "HSE06-D3(BJ)": -0.61, "ωB97M-V": -0.45, "spread": "0.19 eV (45%)"}, "notes_on_the_results": {"doubts": ["By r²SCAN+rVV10 this form wouldn't be taken up in 100 s at 100 Pa and then stay for a second, between 100 and 300 °C, so the layer may not form."]}}}, "precursor_on_a_full_layer": {"W(110)": {"note": "These take the layer as given, though r²SCAN+rVV10 doesn't show it to stay at 150 or 250 or 350 °C.", "cell": "1.48 nm², with 210 atoms in the slab and its layer, 2×2 k-points and a cutoff of 510 eV", "whole_molecule": {"held_by": "no bond or hydrogen bond, going by distances", "shortest_distances_Å": {"its H to an inhibitor's H": 2.27}, "height_of_its_Mo_above_the_undisturbed_layer's_highest_heavy_atom_Å": 3.6, "bader_charge_of_the_bound_molecule_e": 0.01, "binding_energy_eV": {"r²SCAN+rVV10": -0.5, "rev-vdW-DF2": -0.5, "optB88-vdW": -0.75, "spread": "0.25 eV (50%)"}, "vibrations": "estimated", "desorption": {"log10_prefactor_per_second_at_250_C": 16.4, "log10_rate_constant_per_second": {"r²SCAN+rVV10": [11.8, 12.7, "at once"], "rev-vdW-DF2": [11.8, 12.7, "at once"], "optB88-vdW": [8.8, 10.3, 11.3], "spread": [3.0, 2.4, null]}}}}, "Si₃N₄": "It wasn't calculated, since this layer isn't shown to stay at any of these temperatures, by any of the methods."}, "precursor_on_a_layer_with_one_molecule_missing": {"W(110)": {"note": "These take the layer as given, though r²SCAN+rVV10 doesn't show it to stay at 150 or 250 or 350 °C.", "cell": "1.48 nm², with 196 atoms in the slab and its layer, 2×2 k-points and a cutoff of 510 eV", "whole_molecule": {"held_by": "no bond or hydrogen bond, going by distances", "shortest_distances_Å": {"its C to an inhibitor's H": 2.58}, "height_of_its_Mo_above_the_undisturbed_layer's_highest_heavy_atom_Å": 2.4, "bader_charge_of_the_bound_molecule_e": 0.02, "binding_energy_eV": {"r²SCAN+rVV10": -0.53, "rev-vdW-DF2": -0.41, "optB88-vdW": -0.66, "spread": "0.25 eV (47%)"}, "vibrations": "estimated", "desorption": {"log10_prefactor_per_second_at_250_C": 16.4, "log10_rate_constant_per_second": {"r²SCAN+rVV10": [11.5, 12.4, 13.1], "rev-vdW-DF2": [12.9, "at once", "at once"], "optB88-vdW": [9.9, 11.2, 12.0], "spread": [3.0, null, null]}}}, "fastest_reaction_by_r²SCAN+rVV10_at_250_C": {"equation": "Mo(C₆H₆)₂ → C₁₂H₁₁Mo* + H*, by C–H scission", "doubts": ["Some of these results are doubtful; see the notes after them."], "sort": "scission of one of its C–H bonds", "lengths_at_its_top_Å": {"C–H, parting": 1.56}, "reaction_energy_eV": {"rev-vdW-DF2": 1.05, "optB88-vdW": 1.04}, "vibrations": "estimated", "log10_prefactor_per_second_at_250_C": 9.5, "notes_on_the_results": {"doubts": ["By r²SCAN+rVV10 at 250 °C its H could return within a second, so its rate holds only if that H is carried off.", "Its saddle wasn't followed down to the reactants and the products.", "The search met a form of the layer that lies 0.20 eV below the one that it was given, and its energies count from that.", "The search moved inhibitors by up to 1.7 Å across the face, and the energies include that. No barrier to those moves was calculated, so the layer may block more than this shows."]}}, "notes_on_the_results": {"doubts": ["The search met a form of the layer that lies 0.20 eV below the one that it was given, and its energies count from that."]}}, "Si₃N₄": "It wasn't calculated, since this layer isn't shown to stay at any of these temperatures, by any of the methods."}, "comparison": {"about": "These are calculated steps on ideal slabs, and no forecast of whether or where a film grows, even where the methods agree. A rule that we built on such steps called 22 of 50 published cases of selective deposition rightly (44%), where always saying “no selectivity” gets 25. What follows comes from the same states as the rates above. The precursor's uptake is how often an empty site gains it for at least a second. Where the bound molecule stays that long, every collision is assumed to count, less any that a calculated saddle before that state turns back. Otherwise it's the collisions times the chance of its likeliest reaction that leaves its central atom there. It has a range where a product can fall back or carry that atom off, or where the whole molecule, if it ignored its neighbours, would fill most sites but leaves within a second, as the further step that uses that state up takes a second or no time. Where r²SCAN+rVV10 has a by-product leave within that second, its calculated exit is the further step, and gives no range. By our own criterion the inhibitor stays where a lone molecule takes the layer's form within 100 s at 100 Pa, and then can't return to the gas within a second. A form that loses an H to a metal, or an acidic one to a bare metallic nitride's N or a metal's adsorbed O (whose hop to the metal is assumed), stays instead unless it's over 0.2 eV uphill in free energy, with that H adsorbed or gone as H₂ at 0.1 Pa, and always where we lack the H's energy. The layer is then taken to be complete, unless heat removes one of its molecules, or takes one over the top of a scission on a metal (other than a β hydrogen's), within a second, which may only thin it, and the precursor then has no rate. Nor has it where a form that wouldn't last crosses such a top, or loses one of two fragments other than H, sooner than it returns to the gas. Otherwise, where no form stays the surface is taken to be clean, though a few molecules may still break there, and where only another form does, whose layer wasn't calculated, the precursor has no rate. A layer is full by our own cut-off on what a further molecule gains, and a missing molecule's site is as it was before the inhibitor came. Further bonds, cross-links and reactions of a molecule's leftover ligands are left out, and only a few sorts of loss were searched. A form that has given off a by-product is assumed not to return, though on a hydroxylated oxide it might, by taking a neighbouring OH's proton.", "the_inhibitor's_fate": {"W(110)": {"r²SCAN+rVV10": ["thins or decomposes", "thins or decomposes", "thins or decomposes"], "rev-vdW-DF2": ["thins or decomposes", "thins or decomposes", "thins or decomposes"], "optB88-vdW": ["thins or decomposes", "thins or decomposes", "thins or decomposes"]}, "Si₃N₄": {"r²SCAN+rVV10": ["reacts too slowly to stay", "reacts too slowly to stay", "reacts too slowly to stay"], "rev-vdW-DF2": ["reacts too slowly to stay", "reacts too slowly to stay", "reacts too slowly to stay"], "optB88-vdW": ["reacts too slowly to stay", "reacts too slowly to stay", "reacts too slowly to stay"], "HSE06-D3(BJ)": ["reacts too slowly to stay", "reacts too slowly to stay", "reacts too slowly to stay"], "ωB97M-V": ["reacts too slowly to stay", "reacts too slowly to stay", "reacts too slowly to stay"]}}, "log10_of_the_precursor's_uptake_on_W(110)_over_that_on_Si₃N₄": {"without the inhibitor": {"r²SCAN+rVV10": ["16.8 to 20.4", "14.5 to 17.4", "13.0 to 15.2"], "rev-vdW-DF2": ["18.0 to 21.6", "15.6 to 18.3", "13.9 to 16.0"], "optB88-vdW": ["15.0 to 17.5", "13.1 to 15.0", "11.8 to 13.3"], "spread": [4.1, 3.3, 2.7]}}, "at_250_C": {"without the inhibitor": "By r²SCAN+rVV10, on W(110) the precursor binds by 5.2 eV and stays, and is assumed to be taken up at every collision, which is an upper limit, as any barrier on its way in is left out. On W(110) its bound state already has a bond far longer than in the gas, and so is partly reacted. On Si₃N₄ the precursor is taken up by reacting (Mo(C₆H₆)₂ → Mo(C₆H₆)* + C₆H₆), at under 10^-10 s⁻¹. On Si₃N₄ that reaction may have an easier way than the one that is given, so the rate may be too low. Its calculated uptake is at least tenfold faster on W(110) by all 3 methods."}}, "run_times": {"about": "Measured hours of all the calculations that this pair draws on, most of which other records share. A card is a GPU.", "programs": ["dft", "dft", "PET-MAD-S 1.6.0", "simple-dftd3 1.7"], "r²SCAN+rVV10": {"core_hours": 2246.3, "card_hours": 0.58}, "rev-vdW-DF2": {"core_hours": 268.04}, "optB88-vdW": {"core_hours": 245.72}, "HSE06-D3(BJ)": {"core_hours": 0.38, "card_hours": 0.13}, "ωB97M-V": {"core_hours": 0.56, "card_hours": 0.22}, "searches, and other runs": {"core_hours": 780.21, "card_hours": 0.35}}}